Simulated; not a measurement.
{"step": "HCl* → Cl* + H*", "covered_by": "Si*, 16 in the cell, or 10.1 a nm²", "face": "PtSi(011)", "about": "Part of a network of reactions for the thermal atomic layer deposition of PtSi on itself. The slab was cut from the crystal at rev-vdW-DF2's lattice (a = 5.657, b = 3.626, c = 5.967 Å), and is 8.2 Å thick, with its lowest 50% of atoms held and Si outermost. In rev-vdW-DF2 it had the lowest surface energy of 37 endings of 9 low-index faces that aren't polar, each in its smallest cell, at chemical potentials midway between those of the film's equilibria with its two neighbouring solids. In rev-vdW-DF2's tests of this slab with Cl, CO and an adatom, a finer k-mesh than the energies' moved an energy of adsorption by up to 0.02 eV (1.4%), and more held layers by 0.11 eV (9.7%), where the percentages are of those energies' mean size.", "method": "Plane-wave PAW DFT in our DFT code. rev-vdW-DF2 made the structures and vibrations, from starts that learned potentials proposed, and r²SCAN+rVV10, optB88-vdW and RPBE are single points on those structures. optB88-vdW is close kin to rev-vdW-DF2, so their agreement shows little. RPBE has no dispersion, so it binds large fragments too weakly, to the slab and to each other. A star marks what is adsorbed. Energies are electronic, with no zero-point energy unless they say so. PET-MAD ran with D3 dispersion. The slab is Pt48Si48, with its lowest 48 atoms held, in a cell of 1.58 nm² by 25 Å, with a dipole correction. Its k-mesh is 2×2 shifted for structures and 2×2 shifted for energies, which are extrapolated from a Gaussian smearing of 0.2 eV. Each energy had a search for lower electronic states. rev-vdW-DF2's also tested for a magnet, and the other methods have spin only where it found one. In a bond or a structure the slab's atoms are marked (s) and the layer's (l), and z is from the slab's highest atom under the layer alone. Atoms count as bonded within 1.22 times the sum of their covalent radii plus 0.1 Å, and hollows of different stacking aren't told apart. Wavenumbers are with the slab held still, so by the reduced mass the stretch of a bond to one of its atoms is too low, by up to about half where that atom is much the lighter. The layer is held still too, so the stretch of a heavy atom's bond to one of its light atoms can be several times too low. The layer serves as the surface. Its atoms stay near their places in the lowest arrangement found in which all touch the slab, and none of the slab's moves by over about 1.8 Å. Each energy is taken against that layer alone. Whatever the equation names is added to the whole layer. Whether such a layer would form, or last at a process's temperature, isn't tested here. Each reactant and product is at its lowest found, in a cell of its own with the whole layer.", "the_layer_alone_in_rev-vdW-DF2": {"copies_by_their_bonds": {"Si to 2 Pt and 1 Si": 7, "Si to 1 Pt and 1 Si": 6, "Si to 1 Pt": 1, "Si to 1 Pt and 2 Si": 1, "Si to 2 Pt": 1}, "contacts_of_bonding_length_between_copies": {"Si–Si": 17}}, "search": "The learned potential PET-MAD began 18 scans and 40 guesses with the bonds half made, and refined the lowest. DFT tried 3 of its lowest paths, and a lower one may exist. Moves between sites are taken to be faster than the step.", "known_errors": ["Against 15 barriers of small molecules on Ru, Rh, Ir and NiAl, derived from measurements (three are those of functionals that match molecular beams, one of them RPBE), the mean absolute error was 0.41 eV (46% of the mean size) in rev-vdW-DF2, 0.50 (55%) in r²SCAN+rVV10, 0.35 (39%) in optB88-vdW and 0.16 (18%) in RPBE. On average rev-vdW-DF2 put the 7 from the gas 0.56 eV (77%) too low, the 5 splittings on the surface 0.29 eV (31%) too low and the 3 recombinations 0.28 eV (22%) too high. In rev-vdW-DF2, 29 differences between them of over 0.2 eV (0.87 on average) were 58% off, and 86% had the right sign. So rev-vdW-DF2 missed our pass mark (0.2 eV and 25%, with differences under 50% off and 85% right in sign). RPBE met it. Trends between faces are barely tested. No measured case had a halogen, a precursor or a large ligand, or was on Mo or a silicide.", "That check is of clean faces. Among spectators only two values were checked, water's binding among O on Ru and CO's barrier to burning among O on Rh (with 0.44 of a layer, against the measured 0.5), and the mean absolute error was 0.18 eV (20% of the mean size) in rev-vdW-DF2, 0.33 (37%) in r²SCAN+rVV10, 0.18 (21%) in optB88-vdW and 0.27 (30%) in RPBE. These are too few for a pass.", "A lower arrangement may exist. A fragment that is no step's reactant has seldom had such a start.", "Of 161 random states and tops on covered faces, a search twice as long from another seed found one lower by over 0.1 eV for 29 (18%), by 1.12 eV at most, and only a higher one for 25. It found one for 1 of the 2 that had none.", "In 14 random cases with no spin in the narrower cells, VASP's r²SCAN+rVV10 gave the saddles' heights over their two ends within 0.008 eV of this program's on average (1.0% of their mean size), and 0.04 eV at worst."], "outcome": "The top is a saddle that was converged on DFT's forces, with a negative curvature along its mode. DFT relaxations from its two sides gave the structures before and after it. Those could stop at 0.05 eV/Å, so either may be a shelf and no true minimum.", "top_above_the_reactants_eV": {"covered": {"rev-vdW-DF2": 0.05, "r²SCAN+rVV10": 0.08, "optB88-vdW": 0.06, "RPBE": 0.15, "range": "0.10 eV, of values near zero (0.03 eV without RPBE)"}, "clean": {"rev-vdW-DF2": 0.14, "r²SCAN+rVV10": 0.11, "optB88-vdW": 0.18, "RPBE": 0.15}}, "top_above_the_free_molecule_eV": {"covered": {"rev-vdW-DF2": -0.29, "r²SCAN+rVV10": -0.27, "optB88-vdW": -0.32, "RPBE": 0.15, "range": "0.47 eV, 183% of their mean size (0.05 eV without RPBE)", "signs": "differ, but only by RPBE's"}, "clean": {"rev-vdW-DF2": -0.11, "r²SCAN+rVV10": -0.15, "optB88-vdW": -0.1, "RPBE": 0.2}}, "top_above_the_products_eV": {"covered": {"rev-vdW-DF2": 1.62, "r²SCAN+rVV10": 1.73, "optB88-vdW": 1.68, "RPBE": 1.79, "range": "0.17 eV, 10% of their mean size (0.11 eV without RPBE)"}, "clean": {"rev-vdW-DF2": 2.08, "r²SCAN+rVV10": 2.4, "optB88-vdW": 2.12, "RPBE": 2.08}}, "reaction_energy_eV": {"covered": {"rev-vdW-DF2": -1.57, "r²SCAN+rVV10": -1.65, "optB88-vdW": -1.62, "RPBE": -1.64, "range": "0.08 eV, 5% of their mean size (0.08 eV without RPBE)", "signs": "agree"}, "clean": {"rev-vdW-DF2": -1.94, "r²SCAN+rVV10": -2.29, "optB88-vdW": -1.94, "RPBE": -1.93}}, "rise_of_the_top_from_the_clean_face_eV": {"rev-vdW-DF2": -0.19, "r²SCAN+rVV10": -0.12, "optB88-vdW": -0.21, "RPBE": -0.05, "range": "0.16 eV, 112% of their mean size (0.09 eV without RPBE)", "signs": "agree"}, "rates": {"about": "By transition-state theory, at kT/h over the highest in free energy of the top and the two sides, with no tunnelling, diffusion or count of equivalent paths. Where two fragments meet, a constant is per site, and is to be multiplied by both coverages. The adsorbate's atoms vibrate harmonically on a rigid slab, with imaginary modes and those under 50 cm⁻¹ raised to that, which understates the entropy of what is loosely bound. They leave out the layer's own vibrations and the entropy of its arrangements.", "°C": [200, 300, 400], "forward": {"rev-vdW-DF2_zero_point_change_to_the_top_eV": -0.07, "rev-vdW-DF2_prefactor_over_the_top_at_300_°C_per_s": "9.8e+11", "log10_rate_constant_per_s": {"rev-vdW-DF2": [12.2, 12.2, 12.2], "r²SCAN+rVV10": [11.9, 12.0, 12.0], "optB88-vdW": [12.1, 12.1, 12.1], "RPBE": [11.1, 11.3, 11.4], "range": [1.1, 0.9, 0.8], "range_without_RPBE": [0.3, 0.2, 0.2]}}, "backward": {"rev-vdW-DF2_zero_point_change_to_the_top_eV": -0.1, "rev-vdW-DF2_prefactor_over_the_top_at_300_°C_per_s": "5.5e+12", "log10_rate_constant_per_s": {"rev-vdW-DF2": [-3.5, -0.6, 1.4], "r²SCAN+rVV10": [-4.7, -1.6, 0.6], "optB88-vdW": [-4.1, -1.1, 1.0], "RPBE": [-5.4, -2.2, 0.1], "range": [1.9, 1.6, 1.3], "range_without_RPBE": [1.2, 1.0, 0.8]}}, "from_the_gas": {"about": "Of an ideal gas that is trapped at every collision, and then either leaves or takes this step, on 15 sites a nm².", "collisions_per_site_and_s_at_10_Pa": [13000.0, 12000.0, 11000.0], "log10_chance_per_collision": {"rev-vdW-DF2": [0.0, -0.1, -0.2], "r²SCAN+rVV10": [0.0, -0.1, -0.3], "optB88-vdW": [0.0, -0.1, -0.1], "RPBE": [-3.5, -3.3, -3.1], "range": [3.5, 3.2, 3.0], "range_without_RPBE": [0.0, 0.0, 0.2]}}}, "in_rev-vdW-DF2": {"apart": {"HCl*": "no bond to the slab", "Cl*": "Cl to 1 Si", "H*": "H to 1 Si"}, "along_the_path": {"before": {"eV_against_the_top_on_the_structures_mesh": -0.05, "parting_Cl1–H2_Å": 1.35, "bonded": "no bond to the slab"}, "top": {"eV_against_the_top_on_the_structures_mesh": 0.0, "parting_Cl1–H2_Å": 1.5, "bonded": "H to 1 Si"}, "after": {"eV_against_the_top_on_the_structures_mesh": -1.42, "parting_Cl1–H2_Å": 4.09, "bonded": "Cl to 1 Si; H to 1 Si"}}, "at_the_top": {"bonds_to_the_slab_Å": {"H2–Si(l)": [1.9]}, "own_bonds_Å": {"Cl1–H2": 1.5}, "bader_charge_e": -0.29, "bader_charges_e": {"Cl1": -0.45, "H2": 0.16}, "work_function_eV": {"the_layer_alone": 4.59, "with_it": 4.82}, "wavenumbers_cm-1": "213i 60 123 434 603 728", "structure_Å": "Cl1 0.00 0.00 3.29; H2 -0.55 -1.22 2.60; Si(l) -1.10 -2.54 1.35"}}, "run_times": ["a search for a fragment's layers with the learned potential PET-MAD (124 atoms): 2,722 s on 16 vCPUs (AMD EPYC).", "anneals by molecular dynamics, and relaxations with a learned potential, and not DFT (112 atoms): 115 s on one shared H100.", "relaxations with a learned potential, and not DFT (112 atoms): 2 s on one shared H100.", "rev-vdW-DF2 relaxation of a slab in our DFT code, 5 runs (112 atoms): 73 to 185 s each on 16 vCPUs (AMD EPYC).", "rev-vdW-DF2 single point on a slab in our DFT code, with a search for lower electronic states, 3 runs (112 to 114 atoms): 136 to 458 s each on 16 vCPUs (AMD EPYC, Intel Xeon).", "a search for a fragment's poses with the learned potential PET-MAD (114 atoms): 233 s on 16 vCPUs (Intel Xeon).", "a search for a step's saddles with the learned potential PET-MAD (114 atoms): 1,489 s on 16 vCPUs (AMD EPYC).", "rev-vdW-DF2 search for a saddle and its ends in our DFT code, with the learned potential PET-MAD choosing the steps (114 atoms): 1,294 s on 16 vCPUs (Intel Xeon).", "r²SCAN+rVV10 single point on a slab in our DFT code, with a search for lower electronic states, 2 runs (112 to 114 atoms): 211 to 226 s each on 16 vCPUs (AMD EPYC, Intel Xeon).", "optB88-vdW single point on a slab in our DFT code, with a search for lower electronic states, 2 runs (112 to 114 atoms): 60 to 63 s each on 16 vCPUs (AMD EPYC, Intel Xeon).", "RPBE single point on a slab in our DFT code, with a search for lower electronic states, 2 runs (112 to 114 atoms): 43 to 108 s each on 16 vCPUs (AMD EPYC, Intel Xeon).", "rev-vdW-DF2 force constants of an adsorbate by finite differences in our DFT code (114 atoms): 329 s on 16 vCPUs (AMD EPYC)."]}